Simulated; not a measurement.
{"material": "amorphous In₈₅Si₈Mg₇ oxide", "nominal_atomic_percent": {"In": 33.93, "Mg": 2.79, "O": 60.08, "Si": 3.19}, "how_its_cells_were_made": "The learned potential PET-MAD-S 1.6 cooled 6 melts of about 100 atoms (starting temperature 3100 to 3700 K) at 69 to 210 K/ps, with its pressure corrected to DFT's, to 45% of their starting temperature, and then to 300 K in a few ps. VASP, in r²SCAN+rVV10 without spin, then relaxed each glass's atoms and volume at 0 K. Springs kept the hot anions from pairing. So fast a quench leaves more disorder than a real glass has, and the composition may really crystallise or unmix.", "cell": "Number 1 of 6. One cell's values scatter about the glass's.", "atoms_in_the_cell": {"In": 34, "Mg": 3, "O": 60, "Si": 3}, "structure": {"method": "A learned potential's quench, last relaxed in r²SCAN+rVV10 by our DFT code.", "cubic_cell_side_angstrom": 10.978, "positions_angstrom": {"In": [[5.99, 2.71, 5.81], [8.69, 10.59, 10.25], [10.19, 7.04, 10.13], [10.92, 8.08, 3.94], [8.57, 10.46, 2.4], [5.14, 5.43, 0.24], [2.13, 6.23, 1.38], [3.24, 0.95, 5.98], [6.29, 8.02, 9.07], [1.02, 3.99, 9.29], [7.5, 5.57, 7.7], [7.4, 2.99, 2.53], [6.44, 10.92, 7.52], [5.64, 8.92, 1.06], [2.11, 5.84, 4.53], [5.44, 0.49, 3.5], [7.71, 8.53, 5.01], [0.66, 0.88, 7.83], [3.63, 10.23, 9.18], [0.84, 0.71, 3.69], [8.95, 2.35, 8.28], [0.66, 9.57, 0.57], [2.6, 6.74, 8.97], [0.2, 4.0, 2.42], [2.3, 1.6, 0.38], [9.46, 9.17, 7.68], [6.01, 1.7, 10.94], [3.94, 4.72, 6.96], [10.54, 6.18, 6.81], [3.12, 9.27, 3.77], [3.67, 3.12, 3.01], [8.08, 6.76, 2.29], [8.35, 4.26, 10.84], [4.99, 6.51, 3.49]], "Mg": [[8.4, 0.7, 5.22], [0.82, 3.29, 5.68], [10.33, 1.81, 0.57]], "O": [[0.55, 6.05, 8.83], [8.17, 1.78, 10.27], [2.68, 0.69, 8.04], [4.72, 8.24, 5.03], [6.93, 6.98, 4.01], [1.89, 3.79, 3.75], [1.12, 9.62, 2.98], [10.36, 3.66, 4.37], [2.95, 4.6, 8.79], [1.13, 1.37, 5.67], [3.84, 2.9, 6.03], [0.72, 2.05, 10.08], [8.22, 4.82, 3.33], [3.47, 6.56, 10.79], [0.88, 1.88, 1.93], [8.13, 10.04, 6.34], [7.59, 9.49, 0.76], [4.09, 5.35, 4.92], [8.96, 6.12, 0.54], [2.33, 10.56, 10.87], [3.03, 7.31, 3.05], [8.85, 4.94, 6.07], [3.21, 0.88, 3.74], [9.77, 0.42, 3.86], [7.53, 1.66, 6.97], [7.97, 2.71, 4.68], [4.59, 9.87, 2.47], [6.45, 6.04, 9.59], [5.58, 2.67, 3.65], [6.01, 4.31, 7.1], [7.19, 10.41, 3.98], [10.97, 2.94, 7.62], [4.06, 6.84, 7.38], [5.36, 0.62, 5.74], [9.68, 7.76, 5.64], [6.55, 7.44, 6.86], [1.26, 5.09, 6.28], [10.22, 9.1, 9.8], [2.68, 9.88, 5.74], [0.52, 6.18, 3.11], [9.72, 0.4, 8.45], [5.36, 0.63, 9.31], [1.07, 4.55, 0.54], [7.55, 9.6, 8.83], [0.82, 7.57, 0.45], [6.04, 6.91, 1.52], [9.34, 3.24, 1.44], [10.05, 10.91, 0.9], [6.48, 3.78, 0.62], [1.37, 7.71, 5.67], [0.31, 9.85, 6.88], [9.12, 8.44, 2.96], [4.13, 2.18, 1.0], [9.07, 7.05, 8.2], [8.83, 4.33, 8.89], [4.79, 8.83, 10.21], [2.22, 8.66, 8.16], [6.9, 1.07, 1.81], [4.04, 5.0, 2.05], [4.97, 9.3, 7.54]], "Si": [[8.86, 4.12, 4.68], [1.67, 8.99, 6.65], [4.97, 7.95, 6.58]]}}, "density": {"method": "The volume that VASP's r²SCAN+rVV10 gave after the learned potential's quench.", "known_error": "It was 4% from the measured density (root mean square) in 45 oxide glasses and dense films.", "g_per_cm3": 6.3}, "thermal_conductivity": {"method": "Calculated by the harmonic theory of Allen and Feldman, in r²SCAN+rVV10 without spin, by our plane-wave PAW DFT code. That relaxed the cell's atoms again at its volume, to 0.003 eV/Å, and found its force constants by perturbation theory, at 500 eV and Γ. They were interpolated to 4×4×4 wavevectors, with the long-ranged forces of the Born charges. A mode's diffusivity sums its couplings to the others by the heat flux, and we gave that sum's delta function a Gaussian's standard deviation of 1 meV, which is four spacings of the lower half of the modes. The modes have Bose–Einstein statistics, and the structure is frozen at every temperature. Anharmonicity, the long free paths of sound waves, any electrons' heat and a film's interfaces are left out.", "known_error": "It usually reads low, and it failed its check on films. For about 55 bulk oxide glasses at room temperature, it gave a median 0.8 of the measured value, and 0.65 to 1.1 for eight in ten. About a quarter of those were measured as diffusivities, which we multiplied by our own heat capacities. For 19 oxide and nitride films the median was 0.8 too, but that range was 0.5 to 1.6, and it predicted the changes between one laboratory's films no better than assuming none. In–Zn and In–Ga–Zn oxides read 0.45 to 0.75, and no oxide of Hf or Zr could be checked. Other temperatures are nearly unchecked, and the cold values can be much lower still, as Si₃N₄'s was at 100 K.", "at_300_k_w_per_m_k": 0.752, "along_x_y_and_z_at_300_k_w_per_m_k": [0.779, 0.758, 0.718], "by_temperature_w_per_m_k": {"100 K": 0.439, "150 K": 0.568, "200 K": 0.654, "250 K": 0.712, "300 K": 0.752, "400 K": 0.798, "500 K": 0.823, "600 K": 0.838}}, "dielectric_response": {"method": "Perturbation theory in r²SCAN+rVV10 by our DFT code, on a shifted 2×2×2 mesh, with the ions' part from the harmonic modes at Γ. One soft mode can dominate that part in a cell.", "known_error": "These weren't themselves checked against measurements. In 356 oxide cells both constants were a median 2% above those of a method in VASP, whose static constant erred by about 25% against measured oxides. That one was 1.6 to 1.8 times too high for five of nine films with much La or Zr, and only 0.4 to 0.6 of the four highest measured constants, those of Nb₂O₅, SrTa₂O₆, LaLuO₃ and a bismuth borate.", "electronic_dielectric_constant": 4.23, "static_dielectric_constant": 16.2, "mean_born_charges_e": {"In": 3.23, "Mg": 2.08, "O": -2.1, "Si": 3.28}}, "notes_on_the_results": {"remarks": ["1 of the 6 melts showed Bragg peaks at first, and ended amorphous only when cooled again, faster."]}, "run_times": ["r²SCAN+rVV10 relaxation, perturbation theory with a field and Allen–Feldman sums in our DFT code (100 atoms): 605 s on 16 vCPUs (AMD EPYC)."]}